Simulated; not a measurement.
{"formula": "Ga4TiO8", "space_group": "C2/m", "property": "point defect", "of": {"defect": "N on O's site", "site": ["O", "4i", 0.3547, 0, 0.5406]}, "method": {"name": "HSE06 supercell at one k-point, with the atoms held where r²SCAN left them after a search in PBEsol, and corrected for its size", "program": "VASP 6.6.1, with our DFT code for the band gap and the permittivities, and pydefect 0.10.1 for the correction"}, "notes": ["Each charge's spin was chosen at a k-point that splits degenerate levels, and in PBEsol unless another came close there, so a higher one may be the true one. Only the nearest neighbours are listed, so longer bonds may be left out.", "In such a compound of Ti, HSE06's gap may be too wide as well as too narrow, and the levels' depths err with it.", "The remaining notes are on the crystal's structure and ground state.", "The gap in r²SCAN is typically 20 to 30% too narrow, by our tests."], "values": {"host_band_gap_eV": 4.26, "stable_charges": [1, 0, -1], "transition_levels": [{"charges": "+1/0", "above_valence_band_eV": 1.17, "below_conduction_band_eV": 3.1}, {"charges": "0/-1", "above_valence_band_eV": 1.5, "below_conduction_band_eV": 2.76}]}, "structure": {"cell": {"a": 12.234, "b": 3.023, "c": 9.495, "beta": 124.29}, "sites": [["Ga", "4i", 0.2402, 0, 0.6362], ["Ga", "4i", 0.4642, 0, 0.2877], ["Ti", "2a", 0, 0, 0], ["O", "4i", 0.1076, 0, 0.6891], ["O", "4i", 0.1657, 0, 0.2202], ["O", "4i", 0.3547, 0, 0.5406], ["O", "4i", 0.4428, 0, 0.0794]], "relaxed_in": "r²SCAN", "starting_structure": "a calculated one from the Materials Project"}, "ground_state": {"method": "r²SCAN", "program": "our DFT code", "energy_above_hull_meV_per_atom": 5, "magnetic_order": "none"}, "notes_on_the_results": {"notes": ["Charges from +1 to −1 were calculated, in a supercell of 65 atoms whose images lie 9.5 Å apart. There, at one mean-value k-point, away from Γ, VASP relaxed twelve defect structures with PBEsol, and then, with r²SCAN, the best at each charge that the defect held. A relaxation stops, often at its first step in the second functional, once it is predicted to gain under 4 meV more in the first or 8 meV in the second, and that gain is counted. One that runs out of steps may have up to 50 meV left. The size correction (after Kumagai and Oba) uses a static permittivity of 10 to 79 by axis. Of three sites it is on the one that is lowest at a charge of −1, by 0.05 and 0.63 eV in PBEsol. Its other charges were started only there, and on another site its levels may differ. Of the four sites that O has, only three were calculated.", "VASP then ran HSE06 on three of the defect's structures and on the perfect cell, with the atoms held. Those are the states that were stable in r²SCAN or might become so, and the hybrid hasn't tested any other charge. The valence-band top is the perfect cell's highest level, moved by r²SCAN's step from its k-point to the true top, and the gap of 4.3 eV is HSE06's by our DFT code.", "As the Fermi level rises through the gap, the defect's charge goes from +1 to 0, then −1. (+1/0) lies 1.17 eV above the valence-band top and 3.10 eV below the conduction-band bottom. (0/−1) lies 1.50 eV above the valence-band top and 2.76 eV below the conduction-band bottom.", "Counting from the valence-band top, the study from r²SCAN's energies, in the same gap, has (+1/0) at 1.21 eV; (0/−1) at 1.60 eV.", "At a charge of −1, it has 4 Ga at 1.85 to 1.97 Å, where O had 4 Ga at 1.87 to 2.06 Å. At a charge of 0, with one unpaired electron and 65% of the atoms' spin on one N, it has 4 Ga at 1.89 to 2.16 Å, where O had 4 Ga at 1.87 to 2.06 Å. At a charge of +1, with two unpaired electrons and 67% of the atoms' spin on one N, it has 4 Ga at 1.93 to 2.28 Å, where O had 4 Ga at 1.87 to 2.06 Å."], "on_the_method": {"known_error": "Only two deep acceptors' levels were checked, which were 0.06 and 0.13 eV deeper than measured."}}, "run_times": {"this_property": ["Our DFT code, r²SCAN single point (13 atoms, 81 k-points): 9 s on 4 vCPUs (AMD EPYC).", "Our DFT code, HSE06 single point with band energies (13 atoms, 81 k-points, bands at 1 k-point): 51 s on 16 vCPUs (AMD EPYC).", "Our DFT code, r²SCAN single point with band energies (13 atoms, 135 k-points, bands at 4 k-points): 10 s on 4 vCPUs (AMD EPYC).", "Our DFT code, r²SCAN DFPT Γ-point phonons, permittivity and Born charges with their ground state (13 atoms, 81 k-points, further k-points of its own for the field's response): 31 s on 16 vCPUs (AMD EPYC).", "Our DFT code, r²SCAN DFPT Γ-point phonons with their ground state (13 atoms, 240 k-points): 30 s on 16 vCPUs (AMD EPYC).", "pydefect, finite-size charge corrections, 13 runs: 2 to 4 s each on 4 vCPUs (AMD EPYC), summing to 37 s.", "Its runs, timed or not, include those on the perfect crystal, and the semilocal search for the defect's structures."]}}